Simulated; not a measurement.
{"material": "amorphous Ge₃₃Se₆₇", "family": "infrared chalcogenide glasses", "design": {"base": "Se", "second": "Ge", "second_percent": 33, "third": null, "third_percent": 0, "fourth": null, "fourth_percent": 0}, "nominal_atomic_percent": {"Ge": 33.0, "Se": 67.0}, "method": "One cell of this glass, which learned potentials quenched from the melt and DFT then relaxed. One cell's values scatter about the glass's. The melts were cooled under a load, which was chosen to bring six trial glasses near their measured densities. So fast a quench leaves more disorder than a real glass has, and the composition may really crystallise or unmix. VASP then calculated the cells in r²SCAN+rVV10 at one k-point, without spin. A cell counts as relaxed if no force is over 0.15 eV/Å. A learned potential proposes how the ions follow a strain or a field, and directions in which it slides are pinned. That can leave one cell's modulus a fifth too high. The moduli are Voigt's averages, an upper bound. Neighbours are counted within 0.4 Å of the sum of their covalent radii but not across four-membered rings, and their means are over the atoms. The mean bond length averages each kind of bond's median. The formation energy is from the elements' crystals and molecules, whose runs had their own cutoff and k-meshes, with no correction. The electrons' responses are plain r²SCAN's. The spectrum is of independent electrons on a finer mesh, with the empty bands raised by HSE06's shift. Tauc's line is fitted where α is 100,000 to 400,000 per cm. The index is at 1550 nm, from that spectrum alone. The index leaves out the defects' absorption, below the Tauc gap or under 0.25 eV in r²SCAN. A nearly gapless cell's index can be a fifth from the others'.", "check_against_measurements": {"summary": "Against measurements on chalcogenide films and glasses, this method's mean error, and its root-mean-square error in a change, were: density 3% low and 4% (32 cases, and 1 with no value); Young's modulus 14% low and 20% (32 cases); index 7% high and 11% (18 cases); dielectric constant κ 4% high and 24% (8 cases, and 2 with no value); Tauc gap 22% low and 29% (27 cases). Over amorphous materials of all sorts, they were 1% high and 2% for 50 bond lengths, and 1% high and 13% for 53 coordination numbers. Between like materials the Tauc gap did no better than predicting no change. There were too few cases to judge dielectric constant κ. No formation energy or thermal conductivity was compared.", "properties": {"density": {"bar": "met", "least_change_taken_as_resolved": "10%"}, "Young's modulus": {"bar": "missed, with an error in a change of 20%, against a bar of 13% and 44% for predicting no change", "least_change_taken_as_resolved": "22%"}, "refractive index": {"bar": "missed, with an error in a change of 11%, against a bar of 3.5% and 22% for predicting no change", "least_change_taken_as_resolved": "13%"}, "mean bond length": {"bar": "missed, with an error in a change of 2.7% among films, against a bar of 2% and 22% for predicting no change", "least_change_taken_as_resolved": "4%"}, "mean coordination number": {"bar": "missed, with an error in a change of 13% (15% among films), against a bar of 10% and 69% for predicting no change", "least_change_taken_as_resolved": "17%"}}, "failed": {"Tauc gap, between like materials": "an error in a change of 29%, against a bar of 9% and 24% for predicting no change"}}, "atoms_in_the_cell": {"Ge": 33, "Se": 67}, "density_g_per_cm3": 3.952, "youngs_modulus_gpa": 14.764, "mean_coordination": 2.66, "mean_bond_length_angstrom": 2.38, "formation_energy_ev_per_atom": -0.204, "bulk_modulus_gpa": 11.87, "shear_modulus_gpa": 5.71, "failures": [], "structure_from_the_learned_potential": {"cubic_cell_side_angstrom": 14.743, "positions_angstrom": {"Ge": [[13.846, 7.121, 1.263], [11.537, 14.352, 10.882], [2.269, 5.188, 8.502], [0.294, 7.744, 4.552], [12.699, 11.603, 11.556], [6.807, 6.691, 13.887], [0.983, 10.683, 4.891], [1.723, 1.848, 14.01], [2.64, 12.491, 7.544], [9.147, 6.799, 5.393], [6.915, 9.655, 14.617], [13.879, 1.58, 12.646], [7.926, 11.248, 3.016], [9.618, 13.352, 1.659], [0.501, 7.37, 9.718], [12.633, 7.532, 7.289], [4.605, 4.078, 11.142], [3.628, 4.376, 0.221], [11.238, 5.166, 2.98], [6.182, 12.72, 12.846], [7.782, 5.02, 2.451], [7.78, 6.157, 11.666], [3.53, 1.382, 4.164], [9.858, 10.478, 6.225], [10.349, 14.167, 5.878], [9.188, 0.688, 8.457], [3.771, 12.699, 10.867], [7.623, 3.407, 10.297], [13.609, 3.471, 0.863], [9.399, 7.909, 8.801], [5.23, 3.74, 4.888], [14.012, 9.2, 12.815], [2.924, 13.266, 4.071]], "Se": [[11.39, 12.071, 5.405], [12.207, 2.114, 14.25], [3.426, 3.261, 9.273], [14.29, 9.312, 0.424], [0.25, 11.149, 11.906], [11.25, 6.379, 8.828], [1.71, 11.683, 2.88], [10.419, 4.841, 5.216], [11.785, 7.407, 2.427], [0.966, 6.556, 2.624], [7.91, 11.122, 13.063], [11.018, 8.457, 5.502], [11.695, 14.246, 2.423], [9.867, 10.958, 1.696], [5.149, 8.354, 13.668], [9.74, 4.371, 1.32], [7.338, 3.267, 3.95], [6.026, 13.405, 10.575], [2.131, 14.389, 10.577], [7.996, 2.716, 8.089], [3.624, 5.492, 12.679], [7.731, 10.235, 5.191], [12.932, 1.472, 10.502], [11.767, 9.501, 12.08], [0.973, 2.572, 1.401], [12.996, 3.635, 3.138], [2.855, 7.347, 9.274], [0.32, 7.251, 12.07], [9.426, 4.447, 11.452], [8.929, 14.566, 14.445], [2.185, 8.749, 5.55], [7.77, 7.022, 7.292], [0.558, 14.581, 13.508], [8.452, 8.284, 10.926], [10.837, 0.909, 4.065], [5.972, 10.493, 1.893], [0.001, 5.099, 9.182], [4.923, 1.728, 6.066], [3.229, 10.988, 9.289], [2.86, 14.716, 8.355], [2.447, 5.157, 6.132], [8.236, 13.889, 6.921], [8.57, 7.958, 0.1], [11.882, 13.331, 12.984], [14.046, 9.049, 8.468], [7.956, 13.584, 3.324], [6.088, 2.339, 11.777], [13.81, 6.123, 5.796], [3.494, 3.564, 3.264], [4.354, 14.488, 2.667], [4.206, 12.213, 5.793], [4.033, 2.008, 14.227], [6.325, 4.749, 0.489], [11.371, 0.798, 7.566], [9.792, 10.256, 8.566], [3.944, 11.934, 13.122], [7.777, 7.192, 3.49], [12.223, 12.593, 9.46], [1.561, 0.306, 4.878], [6.244, 5.445, 9.892], [4.741, 5.745, 6.068], [9.209, 0.162, 10.763], [6.605, 14.41, 14.506], [0.776, 3.247, 12.35], [13.722, 9.678, 4.139], [13.576, 5.485, 14.345], [0.439, 12.144, 6.676]]}}, "structure_relaxed_by_dft": {"cubic_cell_side_angstrom": 14.782, "positions_angstrom": {"Ge": [[14.118, 7.048, 1.406], [11.565, 14.106, 10.992], [2.472, 5.142, 8.63], [0.239, 7.671, 4.8], [12.897, 11.445, 11.846], [6.851, 6.75, 13.836], [0.871, 10.666, 4.911], [1.71, 1.795, 14.079], [2.437, 12.514, 7.588], [8.953, 6.912, 5.205], [6.833, 9.762, 14.485], [13.882, 1.522, 12.695], [7.686, 11.394, 2.862], [9.568, 13.439, 1.598], [0.99, 7.456, 10.048], [12.827, 8.447, 7.426], [4.79, 3.958, 11.144], [3.665, 4.347, 0.17], [11.213, 5.254, 2.885], [6.12, 12.835, 12.804], [7.667, 5.002, 2.377], [7.911, 6.271, 11.631], [3.494, 1.366, 4.166], [9.538, 10.464, 5.933], [10.312, 14.092, 5.835], [9.29, 0.527, 8.504], [3.646, 12.759, 10.887], [7.849, 3.431, 10.347], [13.695, 3.519, 0.834], [9.445, 8.029, 8.651], [5.241, 3.72, 4.85], [14.467, 9.166, 13.121], [2.809, 13.297, 4.12]], "Se": [[11.184, 12.01, 5.177], [12.234, 2.202, 14.265], [3.665, 3.158, 9.246], [14.656, 9.253, 0.694], [0.401, 11.305, 12.408], [11.435, 6.86, 8.798], [1.598, 11.731, 2.916], [10.325, 4.991, 5.067], [11.927, 7.421, 2.251], [0.958, 6.333, 2.955], [7.84, 11.219, 12.92], [10.623, 8.567, 5.053], [11.63, 14.363, 2.414], [9.677, 11.02, 1.629], [5.133, 8.345, 13.549], [9.662, 4.592, 1.191], [7.292, 3.167, 3.792], [5.866, 13.55, 10.546], [1.951, 14.402, 10.635], [8.257, 2.653, 8.175], [3.716, 5.358, 12.634], [7.334, 10.485, 5.033], [12.903, 1.245, 10.571], [12.197, 9.251, 12.379], [0.955, 2.494, 1.446], [12.883, 3.615, 3.049], [3.322, 7.204, 9.372], [1.21, 7.538, 12.433], [9.585, 4.57, 11.499], [8.933, 14.609, 14.375], [2.171, 8.838, 5.623], [7.782, 6.964, 7.249], [0.497, 14.573, 13.63], [8.409, 8.397, 10.793], [10.693, 0.901, 4.062], [5.776, 10.682, 1.628], [0.293, 5.218, 9.522], [4.925, 1.706, 6.043], [3.13, 11.035, 9.317], [2.607, 14.747, 8.394], [2.458, 5.158, 6.24], [8.185, 13.945, 6.896], [8.514, 8.11, 0.08], [11.87, 13.186, 13.153], [14.621, 9.184, 9.061], [7.853, 13.742, 3.188], [6.354, 2.312, 11.835], [13.79, 6.417, 6.293], [3.49, 3.538, 3.233], [4.242, 14.471, 2.658], [4.074, 12.293, 5.88], [4.033, 1.938, 14.226], [6.349, 4.725, 0.315], [11.478, 0.453, 7.613], [9.393, 10.4, 8.279], [3.902, 12.019, 13.158], [7.279, 7.061, 3.479], [12.37, 12.295, 9.694], [1.501, 0.352, 4.926], [6.401, 5.381, 9.903], [4.738, 5.74, 6.016], [9.237, 14.678, 10.787], [6.608, 14.503, 14.469], [0.789, 3.152, 12.349], [13.734, 9.582, 4.106], [14.126, 5.517, 14.393], [0.266, 12.164, 6.66]]}}, "run_times": ["melt and quench on a learned NEP in LAMMPS, and an anneal on PET-MAD-S 1.6, 6 runs (100 atoms): 841 to 911 s each on 4 vCPUs (AMD EPYC).", "r²SCAN+rVV10 relaxation in VASP, 6 runs (100 atoms): 719 to 3,227 s each on 16 vCPUs (AMD EPYC, Intel Xeon).", "r²SCAN response to a field in VASP, 4 runs (100 atoms): 1,392 to 2,460 s each on 16 vCPUs (AMD EPYC).", "r²SCAN+rVV10 force constants in VASP, 4 runs (100 atoms): 354 to 859 s each on 16 vCPUs (AMD EPYC, Intel Xeon).", "r²SCAN+rVV10 elastic constants in VASP, 6 runs (100 atoms): 725 to 1,510 s each on 16 vCPUs (AMD EPYC, Intel Xeon).", "HSE06 levels in VASP, 4 runs (100 atoms): 120 to 255 s each on 16 vCPUs (AMD EPYC).", "r²SCAN optical spectrum in VASP, 4 runs (100 atoms): 504 to 810 s each on 16 vCPUs (AMD EPYC, Intel Xeon)."]}